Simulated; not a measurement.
{"formula": "K4Ba2GeSb4", "space_group": "Cc", "property": "relaxed structure and formation energy", "method": {"name": "r²SCAN+rVV10", "program": "dft"}, "notes": ["A learned potential took the relaxation's first steps, and DFT finished it. No distortion of lower symmetry was looked for, except any that an order of spins or orbitals brings, so the crystal may be unstable against one.", "The values with spin–orbit coupling rest on a further run, with no atom moved. All the others leave it out.", "The hull is built from a list of measured and predicted phases of these elements, in the same method. Most of those were relaxed by a learned potential and then loosely by DFT, which in a few left the potential's cell as it was.", "A label such as K1 counts that element's sites, in the structure's order.", "Our list of phases has no other structure of this formula, so none was compared.", "With spin–orbit coupling a gap in r²SCAN+rVV10 is usually too narrow, so it needn't be nearer the real one than the gap without."], "caution": "Some of these results are doubtful; see the notes after them.", "structure": {"cell": {"a": 11.025, "b": 18.944, "c": 8.288, "beta": 91.7}, "sites": [["K", "4a", 0, 0.0718, 0], ["K", "4a", 0.0698, 0.2396, 0.7155], ["K", "4a", 0.0837, 0.4259, 0.541], ["K", "4a", 0.2951, 0.3533, 0.0195], ["Ba", "4a", 0.0104, 0.2596, 0.2146], ["Ba", "4a", 0.2883, 0.0196, 0.7122], ["Ge", "4a", 0.2936, 0.1654, 0.3295], ["Sb", "4a", 0.0884, 0.0979, 0.4209], ["Sb", "4a", 0.2886, 0.2994, 0.4317], ["Sb", "4a", 0.292, 0.1618, 0.0016], ["Sb", "4a", 0.493, 0.0964, 0.4459]], "relaxed_in": "r²SCAN+rVV10", "before_relaxation": {"source": "a guess, made by putting other elements into another crystal's structure, and relaxing or resizing it with learned potentials", "space_group": "Cc", "cell": {"a": 11.097, "b": 19.041, "c": 8.296, "beta": 91.9}, "sites": [["K", "4a", 0, 0.072, 0], ["K", "4a", 0.0678, 0.2396, 0.7211], ["K", "4a", 0.0808, 0.4254, 0.5456], ["K", "4a", 0.2935, 0.3525, 0.0215], ["Ba", "4a", 0.0086, 0.26, 0.2202], ["Ba", "4a", 0.2873, 0.0208, 0.7181], ["Ge", "4a", 0.2927, 0.1656, 0.3392], ["Sb", "4a", 0.0883, 0.0978, 0.4238], ["Sb", "4a", 0.2866, 0.2999, 0.4367], ["Sb", "4a", 0.2901, 0.1617, 0.0096], ["Sb", "4a", 0.4915, 0.0959, 0.4514]]}}, "values": {"formation_energy_eV_per_atom": -0.767, "energy_above_hull_meV_per_atom": 10, "cohesive_energy_eV_per_atom": 2.89, "band_gap_eV": 0.39, "gap_is_direct": true, "least_direct_gap_eV": 0.39, "density_g_per_cm3": 3.8, "volume_Å3_per_atom": 39.32, "magnetic_order": "none", "formation_energy_with_spin_orbit_eV_per_atom": -0.77, "band_gap_with_spin_orbit_eV": 0.28, "least_direct_gap_with_spin_orbit_eV": 0.28, "dimensions_of_bonding": 3, "is_polar": true, "nearest_neighbours_Å": {"Ge–Sb": 2.68, "K–Sb": 3.41, "Ba–Sb": 3.52}, "neighbours": {"K1 and K3": "4 Sb at 3.41 to 3.64 Å, 3 Ba at 3.98 to 4.31 Å and 1 K at 3.82 to 4.05 Å", "K2": "6 Sb at 3.60 to 3.96 Å, 1 Ge at 3.68 Å, 4 K (2 at 3.82, 1 at 4.05 and 1 at 4.10 Å) and 2 Ba at 4.20 and 4.22 Å [1 more Ge at 4.33 Å]", "K4": "4 Sb at 3.48 to 3.63 Å, 2 K at 3.82 and 4.10 Å and 2 Ba at 3.99 and 4.12 Å", "Ba1": "6 Sb at 3.52 to 4.06 Å, 1 Ge at 3.70 Å and 6 K at 3.98 to 4.22 Å [1 more Ge at 4.18 Å]", "Ba2": "6 Sb at 3.52 to 3.86 Å, 1 Ge at 3.64 Å, 4 K at 3.98 to 4.31 Å and 2 Ba at 4.21 Å [1 more Ge at 4.21 Å]", "Ge": "4 Sb at 2.68 to 2.73 Å, 2 Ba at 3.64 and 3.70 Å and 1 K at 3.68 Å [2 more Ba at 4.18 to 4.21 Å]", "Sb1 and Sb4": "1 Ge at 2.71 to 2.73 Å, 4 K at 3.43 to 3.76 Å and 3 Ba at 3.52 to 3.66 Å", "Sb2": "1 Ge at 2.68 Å, 5 K at 3.41 to 3.70 Å and 2 Ba at 3.52 and 3.59 Å", "Sb3": "1 Ge at 2.72 Å, 4 Ba at 3.61 to 4.06 Å and 5 K at 3.63 to 3.96 Å"}, "lowest_mixture_of_other_formulas": [{"formula": "K2Ba3Sb4", "space_group": "P2_1/c", "share_of_atoms": 0.545, "formation_energy_eV_per_atom": -1.041, "structure_is_by_analogy": true}, {"formula": "K8GeSb4", "space_group": "Fd-3m", "share_of_atoms": 0.394, "formation_energy_eV_per_atom": -0.531, "structure_is_by_analogy": true}, {"formula": "Ge", "share_of_atoms": 0.061}], "energy_above_that_mixture_meV_per_atom": 10}, "notes_on_the_results": {"notes": ["With a gap as narrow as this crystal's, r²SCAN+rVV10 can put the wrong valley lowest, as it does in Ge.", "The formation energy is relative to bcc K, bcc Ba, diamond Ge and rhombohedral Sb.", "The relaxed crystal is itself among the listed phases, one built by analogy with a form of K₄Ba₂SnSb₄.", "No moments survive from a start with parallel spins.", "The band gap is direct, at Γ.", "Spin–orbit coupling changes the gap by at most a third, and on average narrows the direct gaps by under a third of the least one, so the bands are taken not to be inverted by it.", "In r²SCAN+rVV10, a gap as narrow as this crystal's is often half the real one, or less."], "on_the_method": {"known_error": "On compounds with a large volume per atom in our tests, it missed measured formation enthalpies by 0.06 eV per atom and volumes by 1.7% on average. Its competing phases and elements may have used any of our builds. Put on one zero, their energies agreed within 0.13 meV per atom in nine of ten, but about one magnetic run in fifty ended in another state."}}, "run_times": {"relaxation_and_ground_state": ["The learned potential PET-MAD, first guess at the structure, which DFT may not use (22 atoms): 15 s on 4 vCPUs (AMD EPYC).", "r²SCAN+rVV10 single point, 2 runs (22 atoms, spin-polarised): 10 s (12 k-points) and 46 s (16 k-points, light settings) on 16 vCPUs.", "r²SCAN+rVV10 single point, 2 runs (22 atoms, 16 k-points): 45 s and 49 s (light settings) on 4 vCPUs (Intel Xeon).", "r²SCAN+rVV10 relaxation, 2 runs (22 atoms): 17 s (24 k-points, 6 steps) and 40 s (48 k-points, 2 steps) on 16 vCPUs.", "r²SCAN+rVV10 single point with band energies, 2 runs (22 atoms, 36 k-points): 11 s (bands at 5 k-points) and 31 s (bands at 71 k-points) on 16 vCPUs (AMD EPYC).", "r²SCAN+rVV10+SOC single point with band energies, 2 runs (22 atoms, 16 k-points): 35 s (with a search for the band edges over many further k-points) and 1.9 min (bands at 10 k-points) on 16 vCPUs.", "Together these used 88 vCPU-minutes."]}}